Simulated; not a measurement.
{"formula": "Rb4SrMn3F12", "space_group": "Im-3m", "property": "orbital make-up of the electronic states", "method": {"name": "r²SCAN+U (U = 1.7 eV on Mn), with Löwdin's projections of the states", "program": "our DFT code", "known_error": "In our tests on eleven compounds of Cr to Ni, VASP's U, which acts on other orbitals than our DFT code's, gave the d states 1 to 9 points more of the valence edge, in one made the lowest empty state another band's, and moved the d states' centre up by up to 0.4 eV and the anion's p down by up to 0.6 in the five where those were compared, while another choice of orbitals often changes a share by 10 to 60% of itself."}, "notes": ["Our DFT code projects the states on free atoms' orbitals, made orthogonal by Löwdin's method, and our own script averages over energy, so counts and shares are approximate.", "A shell's centre is the mean energy of the middle 80% of its filled states, over all its element's atoms, and its marks are the means around their 10% and 90% points. Its count includes its share of the bonds, so a formally empty shell has one too.", "What a shell has below the lowest energy that is counted, as in the 2s bands of N, O and F, is left out, so its count can be short.", "Energies are from the valence-band top, and states are counted down to −12 eV, or −17 for Rb 4p. A shell may have gaps between its marks, so its centre is a mean and needn't be a level. Weight in a distant band can pull a mark far out, and the centre too.", "The U lowers the filled states of the shell that it acts on and raises the empty ones, so these figures depend on its size.", "The shares of the highest filled and the lowest empty state are means over any states that are degenerate with them. Those within 0.3 eV can differ, since a flatter band nearby can outweigh that state.", "The empty d shell of Sr is projected on for the shares, and not for the counts.", "The d shell of Sr is wide enough to take in part of the neighbours' states, so its weight in the filled states can be too high.", "These states are calculated without spin–orbit coupling, which would split Rb 4p.", "The remaining notes are on the crystal's structure and ground state.", "In our tests on five chlorides and bromides, the gap in r²SCAN with a U was up to 1.5 eV too narrow. We have tested no fluoride, whose gap may be several eV too narrow.", "r²SCAN+U can choose the wrong magnetic order, or give one to a crystal that really has none."], "caution": "Some of these results are doubtful; see the notes after them.", "structure": {"cell": {"a": 8.725}, "sites": [["Rb", "8c", 0.25, 0.25, 0.25], ["Sr", "2a", 0, 0, 0], ["Mn", "6b", 0, 0.5, 0.5], ["F", "12d", 0.25, 0, 0.5], ["F", "12e", 0.2661, 0, 0]], "relaxed_in": "r²SCAN+U (U = 1.7 eV on Mn)", "starting_structure": "a calculated one from the Alexandria database"}, "values": {"filled_shells": {"Rb 4p": {"electrons_per_atom": 6.0, "centre_eV": -10.05, "lower_mark_eV": -10.2, "upper_mark_eV": -9.9}, "Mn 3d": {"electrons_per_atom": 5.1, "centre_eV": -1.84, "lower_mark_eV": -4.9, "upper_mark_eV": -0.2}, "F 2p": {"electrons_per_atom": 5.8, "centre_eV": -4.11, "lower_mark_eV": -5.2, "upper_mark_eV": -3.0}}, "shares_within_0.3_eV_of_the_valence_band_top_percent": {"Mn 3d": 70, "F 2p": 26, "the rest": 3}, "shares_within_0.3_eV_of_the_conduction_band_bottom_percent": {"F 2p": 2, "Mn 3d": 1, "the rest": 97}, "shares_of_the_highest_filled_state_percent": {"Mn 3d": 68, "F 2p": 29, "the rest": 3}, "shares_of_the_lowest_empty_state_percent": {"Mn 3d": 1, "the rest": 99}}, "ground_state": {"method": "r²SCAN+U", "program": "our DFT code", "energy_above_hull_meV_per_atom": 33, "magnetic_order": "antiferromagnetic"}, "notes_on_the_results": {"notes": ["The highest energy at which Rb 4p holds most of the states is −9.85 eV, and the next band begins 3.85 eV above that.", "The rest of the states lies in shells that aren't named, such as most elements' outer s, or in no orbital, as between the atoms. At the conduction-band bottom it is so large that the named shells are a poor description. Most metals' empty p shells aren't projected on, so their neighbours' counts and shares take in part of that weight."]}, "run_times": {"this_property": ["Our DFT code, r²SCAN+U single point with density of states, 2 runs (40 atoms, 3×3×3 k-mesh, 7×7×7 k-mesh for the density of states, spin-polarised): 65 to 98 s each on 16 vCPUs (Intel Xeon).", "Of these, the runs added for the analysis of the shells (methods run: r²SCAN+U) used 17 vCPU-minutes.", "Of these, the runs added for the analysis of the band edges (methods run: r²SCAN+U) used 26 vCPU-minutes.", "A calculation may also rest on runs that weren't added for it."]}}